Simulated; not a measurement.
{"formula": "Te2O3F2", "space_group": "P-1", "property": "point defect", "of": {"defect": "O vacancy", "site": ["O", "2i", 0.3874, 0.1504, 0.0699]}, "method": {"name": "DD-RSH-CAM supercell at one k-point, with the atoms held where r²SCAN+rVV10 left them after a search in PBEsol, and corrected for its size", "program": "VASP 6.6.1, with our DFT code for the band gap and the permittivities, and pydefect 0.10.1 for the correction", "known_error": "Seven anion vacancies' levels were 0.2 eV from measured ones on average."}, "notes": ["Charges from +2 to −4 were calculated, in a supercell of 70 atoms whose images lie 9.9 Å apart. There, at one mean-value k-point, away from Γ, VASP relaxed 22 defect structures with PBEsol, and then, with r²SCAN+rVV10, the best at each charge that the defect held. A relaxation stops, often at its first step in the second functional, once it is predicted to gain under 4 meV more in the first or 8 meV in the second, and that gain is counted. One that runs out of steps may have up to 50 meV left. The size correction (after Kumagai and Oba) uses a static permittivity of 8 to 21 by axis. Of three sites it is on the one that is lowest at a charge of +2, by 0.07 and 0.15 eV in PBEsol. Its other charges were started only there, and on another site its levels may differ.", "VASP then ran DD-RSH-CAM on seven of the defect's structures and on the perfect cell, with the atoms held. Those are the states that were stable in r²SCAN or might become so, and the hybrid hasn't tested any other charge. The valence-band top is the perfect cell's highest level, moved by r²SCAN's step from its k-point to the true top, and the gap of 5.8 eV is DD-RSH-CAM's by our DFT code. These values leave out spin–orbit coupling, which narrows the ground state's gap by 0.06 eV. DD-RSH-CAM's share of exact exchange falls from 100% at short range to 25% at long range, which is the inverse of the crystal's electronic permittivity, and is half way between at 0.4 Å.", "A charge more negative than −2 would be unusual for this defect, and isn't counted.", "In our tests on nine oxides of Zn, Cd or main-group metals, DD-RSH-CAM's gap was always wider than the measured one, by 0.7 eV on average. So this gap may be too wide, and levels may lie nearer one edge or both than is given.", "The remaining notes are on the crystal's structure and ground state.", "The gap in r²SCAN+rVV10 is typically 20 to 30% too narrow, by our tests."], "caution": "Some of these results are doubtful; see the notes after them.", "structure": {"cell": {"a": 5.073, "b": 6.225, "c": 6.821, "alpha": 98.32, "beta": 110.6, "gamma": 92.58}, "sites": [["Te", "2i", 0.1189, 0.4026, 0.2151], ["Te", "2i", 0.364, 0.0279, 0.7552], ["O", "2i", 0.0104, 0.8726, 0.7044], ["O", "2i", 0.14, 0.6838, 0.0665], ["O", "2i", 0.3874, 0.1504, 0.0699], ["F", "2i", 0.1762, 0.4606, 0.708], ["F", "2i", 0.3897, 0.8019, 0.5224]], "relaxed_in": "r²SCAN+rVV10", "starting_structure": "a calculated one from the Materials Project"}, "values": {"host_band_gap_eV": 5.84, "stable_charges": [2, 0, -2], "further_charges_may_be_stable": true, "transition_levels": [{"charges": "+2/0", "above_valence_band_eV": 3.02, "below_conduction_band_eV": 2.82}, {"charges": "0/-2", "above_valence_band_eV": 4.19, "below_conduction_band_eV": 1.64}]}, "ground_state": {"method": "r²SCAN+rVV10", "program": "our DFT code", "energy_above_hull_meV_per_atom": 0, "magnetic_order": "none"}, "notes_on_the_results": {"notes": ["The study in r²SCAN has these doubts. At a charge of −4, but for the move of the conduction-band bottom to HSE06's, electrons are bound hardly more deeply than in the perfect crystal, if at all, and may lie on the host. So that charge isn't counted. With the Fermi level at the valence-band top, F on O's site and a distant vacancy of F together cost 0.6 eV less, so there this vacancy may turn into such a pair. Whether a charge more negative than −2 is stable isn't known, since that turns on an energy that this method can't give. The hybrid ran only on its structures, so a level beside a charge of −4 isn't settled here either.", "As the Fermi level rises through the gap, the defect's charge seems to go from +2 to 0, then −2, then −4. (+2/0) lies 3.02 eV above the valence-band top and 2.82 eV below the conduction-band bottom. It takes more than one electron at once (negative U), and there the charge +1 lies 0.52 eV higher. (0/−2) lies 4.19 eV above the valence-band top and 1.64 eV below the conduction-band bottom. It takes more than one electron at once (negative U), and there the charge −1 lies 0.61 eV higher. (−2/−4) isn't settled, and came out 5.09 eV above the valence-band top and 0.74 eV below the conduction-band bottom. It takes more than one electron at once (negative U), and there the charge −3 lies 0.37 eV higher.", "Counting from the valence-band top, the study from r²SCAN+rVV10's energies, in HSE06's gap of 4.7 eV, has (+2/0) at 2.22 eV; (0/−2) at 3.34 eV; (−2/−4) at 4.15 eV. That puts (+2/0) 2.44 eV, (0/−2) 1.32 eV and (−2/−4) 0.51 eV below HSE06's conduction-band bottom. Not all of that study's levels are settled.", "At a charge of +2, one F atom nearby moves 2.6 Å, into the empty site, and then has 3 Te at 2.16 to 2.56 Å and 1 O at 2.50 Å. At a charge of 0, its 2 nearest Te (at first 1.92 to 2.13 Å away) move about 0.1 Å inwards. At a charge of −2, its 2 nearest Te (at first 1.92 to 2.13 Å away) move by up to 0.1 Å outwards and 0.7 Å inwards. At a charge of −4, its 2 nearest Te (at first 1.92 to 2.13 Å away) move by up to 0.1 Å outwards and 0.6 Å inwards.", "At a charge of +2, DD-RSH-CAM leaves a force of 1.6 eV/Å, net of any in the perfect cell, on an atom, so that state might gain up to some tenths of an eV by relaxing.", "At a charge of −4 the defect has more electrons than its kind usually holds. The extra electrons may be trapped on the host's atoms beside it, and no run shows whether they would be lower if trapped far away.", "At a charge of +2 it has in effect become F on O's site beside a vacancy of F. No barrier to that change was calculated, so a plain vacancy may persist, with other levels. Only the nearest neighbours are listed, so longer bonds may be left out."]}, "run_times": {"this_property": ["Our DFT code, r²SCAN DFPT permittivity and Born charges with their ground state (14 atoms, 48 k-points, further k-points of its own for the field's response): 13 s on 16 vCPUs (AMD EPYC).", "Our DFT code, RPA@r²SCAN dielectric matrix at one q-point with its ground state (14 atoms, 4 k-points, 828 empty bands, 150 eV screening cutoff): 24 s on 16 vCPUs (AMD EPYC).", "Our DFT code, DD-RSH-CAM single point (14 atoms, 36 k-points): 62 s on 16 vCPUs (AMD EPYC).", "Our DFT code, DD-RSH-CAM's screened stand-in single point with band energies (14 atoms, 36 k-points, bands at 6 k-points): 98 s on 16 vCPUs (AMD EPYC).", "Our DFT code, r²SCAN single point (14 atoms, 48 k-points): 10 s on 4 vCPUs (AMD EPYC).", "Our DFT code, r²SCAN single point (14 atoms, 210 k-points): 9 s on 16 vCPUs (AMD EPYC).", "Our DFT code, r²SCAN single point with band energies, 2 runs (14 atoms): 8 s (112 k-points, bands at 4 k-points) and 11 s (48 k-points, bands at 179 k-points) on 16 vCPUs (AMD EPYC).", "Our DFT code, r²SCAN single point with band energies, 2 runs (14 atoms, 48 k-points): 11 s (bands at 15 k-points) and 12 s (bands at 38 k-points) on 4 vCPUs (AMD EPYC).", "Our DFT code, HSE06 single point with band energies (14 atoms, 36 k-points, bands at 6 k-points): 83 s on 16 vCPUs (AMD EPYC).", "Our DFT code, r²SCAN DFPT Γ-point phonons, permittivity and Born charges with their ground state (14 atoms, 48 k-points, further k-points of its own for the field's response): 34 s on 16 vCPUs (AMD EPYC).", "pydefect, finite-size charge corrections, 30 runs: 2 to 3 s each on 4 vCPUs, summing to 84 s.", "Its runs, timed or not, include those on the perfect crystal, and the semilocal search for the defect's structures."]}}